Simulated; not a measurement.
{"formula": "VMoIrSi", "space_group": "F-43m", "property": "Mössbauer parameters", "of": {"nucleus": "193Ir"}, "method": {"name": "r²SCAN", "program": "dft", "known_error": "In our tests its isomer shifts missed 7 measured ones by 0.12 mm/s on average, of a range of 2.5, but none was in an alloy."}, "notes": ["The parameters are for atoms at rest. They are calculated with harder PAW data than usual. Velocities are for the γ ray of 73 keV.", "The isomer shift is against Ir metal, from the density at the nucleus by a straight line that is fitted to the measured shifts of 7 sites. So few sites make the known error itself unsure, and five of them are complex ions, which we calculated in salts of our own choice.", "The values leave out spin–orbit coupling."], "structure": {"cell": {"a": 5.999}, "sites": [["V", "4a", 0, 0, 0], ["Mo", "4c", 0.25, 0.25, 0.25], ["Ir", "4d", 0.75, 0.75, 0.75], ["Si", "4b", 0.5, 0.5, 0.5]], "relaxed_in": "r²SCAN", "starting_structure": "a calculated one from the Alexandria database"}, "values": {"sites": {"Ir": {"isomer_shift_mm_per_s": 0.12, "quadrupole_splitting_mm_per_s": 0}}}, "ground_state": {"method": "r²SCAN", "program": "dft", "energy_above_hull_meV_per_atom": 96, "magnetic_order": "none"}, "notes_on_the_results": {"notes": ["By Löwdin's projections, Ir's d orbitals hold 7.99 electrons. These counts move charge from anions to cations, so they compare only between sites with like neighbours, and to about 0.03 electron."]}, "run_times": {"this_property": ["r²SCAN single point with electric field gradients, 2 runs (4 atoms, 800 eV cutoff): 79 s (19×19×19 k-mesh) and 3.0 min (26×26×26 k-mesh) on 4 vCPUs (Intel Xeon).", "r²SCAN single point (4 atoms, 16×16×16 k-mesh): 19 s on 4 vCPUs (Intel Xeon).", "Together these used 19 vCPU-minutes."]}}